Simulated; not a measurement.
{"formula": "Ca2MnTaO6", "space_group": "P2_1/m", "property": "effective masses", "method": {"name": "r²SCAN+U without spin–orbit coupling or phonons, as the bare bands' conductivity masses, averaged over each edge's carriers at 300 K", "program": "The DFT code and BoltzTraP2 26.3.1"}, "notes": ["A carrier's mass is the harmonic mean over directions.", "The distance to the next band is the least at one k-point, among the states within 0.1 eV of the edge.", "The moments are held in their order, which a real crystal may have lost at 300 K. Another order, even of nearly the same energy, can halve or double a heavy mass.", "Values are capped at 50 mₑ. A heavier mass is only rough, and the interpolation's noise can make it far too light.", "These masses can depend strongly on the U, and with the same U two codes differed by a quarter in one of our tests. Real carriers in such a crystal may hop as small polarons, which are left out.", "The remaining notes are on the crystal's structure and ground state.", "A real form can lie above another if it is made at high pressure or temperature. DFT can also misrank two forms, as r²SCAN puts rutile above anatase, and hcp Co above bcc.", "In our tests on oxides, the gap in r²SCAN with a U missed measured ones by 0.5 eV on average, and was about as often too wide as too narrow.", "r²SCAN+U can choose the wrong magnetic order, or give one to a crystal that really has none."], "caution": "Some of these results are doubtful; see the notes after them.", "structure": {"cell": {"a": 5.46, "b": 7.622, "c": 5.68, "beta": 94.12}, "sites": [["Ca", "2e", 0.0058, 0.25, 0.4323], ["Ca", "2e", 0.4819, 0.25, 0.9526], ["Mn", "2a", 0, 0, 0], ["Ta", "2d", 0.5, 0, 0.5], ["O", "2e", 0.5977, 0.25, 0.5288], ["O", "2e", 0.9079, 0.25, 0.0242], ["O", "4f", 0.2193, 0.0476, 0.6855], ["O", "4f", 0.296, 0.0481, 0.2025]], "relaxed_in": "r²SCAN+U (U = 1.7 eV on Mn)", "starting_structure": "a calculated one from the Materials Project"}, "values": {"electron_mass_mₑ": 1.9, "electron_masses_by_direction_mₑ": {"along b": 0.7, "at 39° from the normal to the bc plane": 7.9, "at 39° from c": "over 50"}, "electron_density_of_states_mass_mₑ": 4.5, "effective_density_of_conduction_states_at_300_K_per_cm3": 2.4e+20, "distance_to_the_next_conduction_band_of_its_spin_eV": 1.21, "hole_mass_mₑ": 7.2, "hole_masses_by_direction_mₑ": {"at 9° from a": 4.0, "along b": 8.2, "at 9° from the normal to the ab plane": 22}, "hole_density_of_states_mass_mₑ": 6.7, "effective_density_of_valence_states_at_300_K_per_cm3": 4.4e+20, "distance_to_the_next_valence_band_of_its_spin_eV": 0.0}, "ground_state": {"method": "r²SCAN+U", "program": "dft", "energy_above_hull_meV_per_atom": 13, "magnetic_order": "antiferromagnetic"}, "notes_on_the_results": {"notes": ["Electrons: 0.70 mₑ along b, 7.86 at 39° from the normal to the bc plane and 68 at 39° from c, with a harmonic mean of 1.91. Their density-of-states mass, with all bands and valleys, is 4.54 mₑ. At the edge's own wavevector, the next band of its spin lies 1.35 eV higher. Among the states within 0.1 eV of the edge, that vertical distance falls to about 1.21 eV.", "The gap of these bands, 1.05 eV, is well under HSE06's, 2.45, but HSE06 can overstate the gaps of such compounds, so either may be the nearer.", "The magnetic cell is twice as large as the crystal's primitive cell. That folds the bands, so the next band can be the same one, brought from another wavevector.", "The remaining notes are on the crystal's structure and ground state.", "The crystal lies 13 meV per atom above another structure of this formula, one built by analogy with a form of Ca₂CrTaO₆, in space group P-1."], "on_the_method": {"known_error": "We have no test on magnets or on bands as narrow as its holes', whose masses depend strongly on the functional and the U, and whose real carriers often hop as small polarons."}}, "run_times": {"this_property": ["r²SCAN+U single point with band energies, 5 runs (40 atoms, 84 k-points, spin-polarised): from 85 s (bands at 40 k-points) to 5.6 min (bands at 320 k-points) on 16 vCPUs, summing to 20 min.", "BoltzTraP2, band interpolation and Boltzmann transport (40 atoms, 6 bands, 537 irreducible k-points): 5 s on 4 vCPUs (AMD EPYC).", "Together these used 5.3 vCPU-hours."]}}